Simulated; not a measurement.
{"formula": "Cs8PI5", "space_group": "I-4", "property": "electric field gradients and quadrupole couplings", "method": {"name": "r²SCAN+rVV10", "program": "dft", "known_error": "In our tests on 74 crystals, 83 quadrupole couplings of various elements lay typically 10% from the measured ones, and within 25% four times in five, though small ones can be far off."}, "notes": ["The gradients are for atoms at rest. Vzz is the tensor's principal value of largest size. A coupling is the size of eQVzz/h, for the isotope's tabulated quadrupole moment Q (Stone, IAEA, INDC(NDS)-0833, 2021). A site's number counts its element's sites in the structure's order.", "Spin–orbit coupling is left out, which can move the gradients at and beside I. In our tests it moved some heavy elements' by next to nothing, and Bi's in Bi₂Se₃ by over half."], "caution": "The crystal's structure or ground state is in some doubt; see the notes after the results.", "structure": {"cell": {"a": 11.114, "c": 11.209}, "sites": [["Cs", "8g", 0.0733, 0.3038, 0.9487], ["Cs", "8g", 0.0767, 0.1628, 0.2706], ["P", "2a", 0, 0, 0], ["I", "2c", 0, 0.5, 0.25], ["I", "8g", 0.1167, 0.2455, 0.6124]], "relaxed_in": "r²SCAN+rVV10", "starting_structure": "a guess, made by putting other elements into another crystal's structure, and relaxing or resizing it with learned potentials"}, "values": {"sites": {"Cs1": {"Vzz_1e21_V_per_m2": -7.67, "asymmetry": 0.48, "isotope": "133Cs", "quadrupole_coupling_size_MHz": 0.637, "highest_NQR_line_MHz": 0.133}, "Cs2": {"Vzz_1e21_V_per_m2": -7.54, "asymmetry": 0.4, "isotope": "133Cs", "quadrupole_coupling_size_MHz": 0.625, "highest_NQR_line_MHz": 0.132}, "P": {"Vzz_1e21_V_per_m2": -0.122, "asymmetry": 0.0}, "I1": {"Vzz_1e21_V_per_m2": 0.011, "asymmetry": 0.0, "Vzz_axis": "along c", "isotope": "127I", "quadrupole_coupling_size_MHz": 0.183, "highest_NQR_line_MHz": 0.055}, "I2": {"Vzz_1e21_V_per_m2": -1.73, "asymmetry": 0.54, "Vzz_axis": "at 28° to its shortest bond (to Cs)", "isotope": "127I", "quadrupole_coupling_size_MHz": 28.8, "highest_NQR_line_MHz": 8.23}}}, "ground_state": {"method": "r²SCAN+rVV10", "program": "dft", "energy_above_hull_meV_per_atom": 3, "magnetic_order": "none"}, "notes_on_the_results": {"notes": ["By Löwdin's projections, I1's p orbital along the axis of Vzz holds 1.80 electrons, and the two across it 1.78 each on average; I2's p orbital along the axis of Vzz holds 1.77 electrons, and the two across it 1.78 each on average. These counts move charge from anions to cations, so they compare only between sites with like neighbours, and to about 0.03 electron. In our tests an imbalance of under 0.2 electron followed the gradient poorly.", "The remaining notes are on the crystal's structure and ground state.", "At its size, the gap in r²SCAN+rVV10 is typically 20 to 40% too narrow, by our tests, and can be under half the real one."]}, "run_times": {"this_property": ["r²SCAN+rVV10 single point with electric field gradients (14 atoms, 4×4×4 k-mesh): 16 s on 16 vCPUs (Intel Xeon).", "r²SCAN+rVV10 single point (14 atoms, 4×4×4 k-mesh): 34 s on 16 vCPUs (Intel Xeon).", "Together these used 13 vCPU-minutes."]}}